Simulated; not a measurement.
{"subject": "a clean grain boundary", "material": "Ir (fcc)", "boundary": "Σ3 (11 11 -1)/(115)[1-10] asymmetric tilt boundary", "method": "Plane-wave PAW DFT in our DFT code, at 0 K, without vibrations or spin–orbit coupling. The cell is a periodic bicrystal of 141 atoms, with two equivalent boundaries about 18 Å apart. r²SCAN relaxed its atoms (to 0.01 eV/Å, from a shaken start in place of the program's test for saddles) and its third vector, with the other two held at r²SCAN's bulk lattice. The boundary's energy is the bicrystal's excess over the perfect crystal, on the same k-points in the plane. The work of separation is the energy to part one boundary into two faces in the same repeat, so it has no plastic work and no larger reconstruction. The faces are as the cut leaves them, and may keep part of the boundary. r²SCAN relaxed the faces on a coarser mesh, and their energy is on the bicrystal's. The values in PBEsol and RPBE are single points on r²SCAN's structures, scaled evenly to each method's own bulk volume. The bicrystal's mesh has 54 k-points, a Gaussian smearing of 0.15 eV is extrapolated to none, and the smooth cutoff's middle is 570 eV in r²SCAN, 450 eV in PBEsol and 450 eV in RPBE. The search for lower electronic states was on for these energies.", "search": "Potentials only proposed the structures. 6,587 trials, many with annealing, varied the grains' slide and the boundary's number of atoms, in one coincidence cell alone. Most ran on the learned potential NEP89, and the learned potential PET-MAD ranked the best. The first two searches, which were independent, did not end on the same energy. r²SCAN relaxed 3 candidates, and this is the lowest that ended soundly, or the simplest within 0.003 J/m² plus 0.7% of it. The cut is the weakest that the potential found among 85 flat and wavy ones, with the two weakest compared in r²SCAN.", "lab_check": "This sort missed its lab check, of clean boundaries in metals. The median of three of our higher-energy boundaries stood for a polycrystal. The energies were measured hot, and ours are at 0 K. Works of separation are unchecked.", "our_tests": "These are of samples from all our crystals. Of 62 boundaries searched again, about three times as long and from other seeds, 4 fell by 3 to 5% in energy and no other by over 1%. In 30, grains 1.7 times as thick changed the energy by 1.3% on average (at most 6.5%), and the excess volume by 0.03 Å (10% of its mean). Relaxing 13 again, with no symmetry and the program's own tolerances and test for saddles, left 12 within 0.5%, while one grain of the other transformed. On six, VASP's r²SCAN was within 3% of our DFT code's in the work of separation, and in the energy within 4%, or 0.003 J/m² for a twin of 0.02.", "geometry": {"disorientation_deg": 60, "lower_grain's_directions": {"x": "[1-10]", "y": "[-1 -1 -22]"}, "r²SCAN_lattice_constants_A": [3.845, 3.845, 3.845], "in_series": ["the misorientation of the (111) twin, on other planes through [1-10], at 38.9° (the plane's inclination to (111))"]}, "boundary_energy_J_m2": {"r²SCAN": 1.186, "PBEsol": 1.258, "RPBE": 1.07}, "work_of_separation_J_m2": {"r²SCAN": 5.38, "PBEsol": 5.76, "RPBE": 4.45}, "agreement": "The methods agree on the sign of the boundary's energy, and span 16% of r²SCAN's value. The methods agree on the sign of the work of separation, and span 24% of r²SCAN's value.", "r²SCAN_plain_faces": {"about": "r²SCAN relaxed the perfect crystal's slab, 14 Å thick or more and in its smallest repeat, at the flat cut on this plane that the potential found weakest. Where the grains' planes differ, it's the mean of their two slabs. The work to those faces is the work of that cleaving less the boundary's energy.", "work_of_cleaving_the_perfect_crystal_J_m2": 6.31, "work_of_separation_to_those_faces_J_m2": 5.13}, "r²SCAN_form": {"about": "A bond joins atoms within 3.28 Å. An atom is disturbed if its nearest shells, of twelve or more atoms, lie, as a root mean square, over a tenth of the shortest bond from their places in either grain. A hole's radius is the distance from its middle to the nearest nucleus. Counts are for one boundary.", "excess_volume_A3_per_A2": 0.18, "repeat_in_coincidence_cells": 1, "repeat's_area_A2": 57.6, "the_boundary's_plane_is": "no mirror or glide plane", "disturbed_atoms_per_nm2": 31.2, "net_bonds_missing_per_nm2": 12.1, "bonds_cut_in_separation_per_nm2": 50.3, "shortest_distances_A": {"bicrystal": {"Ir–Ir": 2.57}, "bulk": {"Ir–Ir": 2.72}}, "roomiest_hole's_radius_A": {"bicrystal": 2.15, "bulk": 1.92}}, "r²SCAN_sites": {"about": "The 12 most disturbed of the boundary's unlike sites, and then the bulk's.", "columns": ["element", "height_over_the_boundary_A", "in_each_repeat", "bonds", "shortest_bond_A", "mean_bond_A", "voronoi_volume_A3", "bader_charge_e"], "rows": [["Ir", -1.6, 1, 11, 2.63, 2.78, 16.0, 0.0], ["Ir", -0.11, 1, 11, 2.57, 2.75, 15.3, -0.01], ["Ir", 3.29, 1, 12, 2.67, 2.7, 13.9, -0.04], ["Ir", 1.8, 1, 12, 2.68, 2.71, 14.1, -0.03], ["Ir", 3.62, 1, 11, 2.71, 2.76, 15.7, 0.0], ["Ir", 0.31, 1, 12, 2.68, 2.71, 14.1, -0.02], ["Ir", -1.18, 1, 12, 2.68, 2.71, 14.0, -0.02], ["Ir", -4.1, 1, 11, 2.61, 2.68, 14.2, -0.04], ["Ir", -2.65, 1, 12, 2.67, 2.7, 14.0, -0.04], ["Ir", -4.03, 1, 11, 2.72, 2.76, 16.0, -0.02], ["Ir", 4.76, 1, 11, 2.6, 2.68, 14.3, -0.01], ["Ir", 1.18, 1, 11, 2.65, 2.74, 15.5, 0.01], ["Ir", "bulk", null, 12, 2.72, 2.72, 14.2, 0.0]]}, "r²SCAN_other_forms": [{"repeat_in_coincidence_cells": 1, "boundary_energy_J_m2": 1.195, "excess_volume_A3_per_A2": 0.22}, {"repeat_in_coincidence_cells": 1, "boundary_energy_J_m2": 1.211, "excess_volume_A3_per_A2": 0.21}], "r²SCAN_structure": {"about": "The relaxed bicrystal, in Cartesian Å. One boundary lies at z = 17.57, and the other at about -1.", "cell": [[2.719, 0.0, 0.0], [1.359, 21.191, 0.0], [-1.359, -2.263, 35.147]], "atoms": ["Ir 0.68 9.26 0.17", "Ir 2.04 16.34 0.59", "Ir 3.40 20.78 0.70", "Ir 2.04 3.39 1.03", "Ir 2.04 13.76 1.05", "Ir 2.04 7.21 1.36", "Ir 2.04 11.06 1.64", "Ir 2.04 18.72 1.83", "Ir 0.68 1.39 2.24", "Ir 0.68 5.20 2.55", "Ir 0.68 9.02 2.84", "Ir 3.40 16.69 3.02", "Ir 3.40 12.88 3.10", "Ir 3.40 20.53 3.39", "Ir 2.04 3.19 3.76", "Ir 2.04 7.00 4.04", "Ir 2.04 10.84 4.30", "Ir 2.04 14.75 4.40", "Ir 2.04 18.52 4.58", "Ir 0.68 1.16 4.94", "Ir 0.68 5.00 5.26", "Ir 0.68 8.83 5.51", "Ir 0.68 12.72 5.71", "Ir 3.40 16.57 5.85", "Ir 3.40 20.34 6.13", "Ir 2.04 2.98 6.46", "Ir 2.04 6.82 6.76", "Ir 2.04 10.68 6.95", "Ir 2.04 14.56 7.12", "Ir 2.04 18.39 7.38", "Ir 0.68 0.98 7.66", "Ir 0.68 4.80 7.97", "Ir 0.68 8.67 8.18", "Ir 0.68 12.53 8.38", "Ir 3.40 16.39 8.59", "Ir 3.40 20.21 8.90", "Ir 2.04 2.80 9.18", "Ir 2.04 6.63 9.44", "Ir 2.04 10.51 9.62", "Ir 2.04 14.37 9.81", "Ir 2.04 18.21 10.10", "Ir 0.68 0.85 10.44", "Ir 0.68 4.62 10.72", "Ir 0.68 8.48 10.86", "Ir 0.68 12.36 11.06", "Ir 0.68 16.19 11.31", "Ir 3.40 20.03 11.63", "Ir 2.04 2.67 11.98", "Ir 2.04 6.44 12.16", "Ir 2.04 10.35 12.27", "Ir 2.04 14.19 12.52", "Ir 2.04 18.00 12.81", "Ir 0.68 0.66 13.18", "Ir 0.68 8.32 13.47", "Ir 0.68 4.50 13.55", "Ir 0.68 12.17 13.72", "Ir 0.68 15.99 14.02", "Ir 3.40 19.80 14.32", "Ir 2.04 2.47 14.74", "Ir 2.04 10.14 14.93", "Ir 2.04 13.98 15.21", "Ir 2.04 7.43 15.51", "Ir 2.04 17.80 15.54", "Ir 0.68 0.41 15.86", "Ir 2.04 4.85 15.98", "Ir 0.68 11.93 16.39", "Ir 0.68 15.77 16.71", "Ir 0.68 9.21 17.04", "Ir 0.68 19.59 17.07", "Ir 2.04 2.06 17.46", "Ir 0.68 6.57 17.63", "Ir 2.04 13.69 17.88", "Ir 2.04 17.55 18.22", "Ir 0.68 4.07 18.30", "Ir 2.04 11.00 18.53", "Ir 0.68 0.16 18.75", "Ir 2.04 8.38 19.21", "Ir 0.68 15.46 19.37", "Ir 0.68 19.31 19.76", "Ir 2.04 5.77 19.89", "Ir 0.68 12.80 20.05", "Ir 2.04 3.04 20.43", "Ir 0.68 10.18 20.72", "Ir 2.04 17.23 20.87", "Ir -0.68 0.41 21.19", "Ir 0.68 7.56 21.40", "Ir 2.04 14.59 21.56", "Ir 0.68 4.87 22.02", "Ir 2.04 11.99 22.23", "Ir 0.68 18.99 22.34", "Ir 0.68 2.24 22.67", "Ir 2.04 9.37 22.92", "Ir 0.68 16.39 23.05", "Ir 0.68 -0.30 23.54", "Ir 2.04 6.69 23.56", "Ir 0.68 13.79 23.75", "Ir 2.04 4.07 24.22", "Ir 0.68 11.18 24.44", "Ir 2.04 18.21 24.50", "Ir -0.68 1.50 24.99", "Ir 0.68 8.54 25.09", "Ir 2.04 15.61 25.25", "Ir 0.68 5.91 25.75", "Ir -0.68 -1.13 25.86", "Ir 2.04 13.01 25.96", "Ir 0.68 3.32 26.46", "Ir 2.04 10.39 26.62", "Ir 0.68 17.43 26.72", "Ir 0.68 0.72 27.21", "Ir 2.04 7.75 27.28", "Ir 0.68 14.86 27.49", "Ir 2.04 5.14 27.97", "Ir 0.68 12.23 28.16", "Ir 2.04 19.23 28.17", "Ir -0.68 2.54 28.67", "Ir 0.68 9.56 28.79", "Ir 2.04 16.69 29.04", "Ir -0.68 -0.06 29.38", "Ir 0.68 6.94 29.48", "Ir 2.04 14.06 29.69", "Ir 0.68 4.34 30.16", "Ir 2.04 11.37 30.31", "Ir 0.68 18.52 30.52", "Ir 0.68 1.70 30.84", "Ir 2.04 8.75 30.99", "Ir 0.68 15.88 31.29", "Ir -0.68 6.13 31.66", "Ir 0.68 13.15 31.83", "Ir -0.68 -0.38 31.96", "Ir -0.68 3.47 32.34", "Ir 0.68 10.55 32.51", "Ir 2.04 18.77 32.96", "Ir 0.68 7.93 33.18", "Ir 2.04 14.86 33.41", "Ir 0.68 1.38 33.50", "Ir 0.68 5.24 33.83", "Ir 2.04 12.36 34.08", "Ir 0.68 16.87 34.25", "Ir -0.68 -0.66 34.64", "Ir 2.04 9.72 34.67", "Ir -0.68 3.16 35.01"]}, "run_times": ["search for the boundary's low forms, on the learned potential NEP89 (in LAMMPS) and the learned potential PET-MAD, 4 runs: 488 to 1,942 s each on 16 vCPUs (AMD EPYC).", "r²SCAN relaxation of the bulk, in our DFT code (1 atoms): 14 s on 16 vCPUs (AMD EPYC).", "r²SCAN relaxation of one form of the boundary, with single points of it and of the perfect crystal, in our DFT code, 3 runs (138 to 149 atoms): 532 to 1,031 s each on 32 vCPUs (AMD EPYC, Intel Xeon).", "r²SCAN single points of the bicrystal and the perfect crystal, in our DFT code, 3 runs (138 to 149 atoms): 276 to 381 s each on one H100.", "search for the weakest cut, on the learned potential PET-MAD (141 atoms): 123 s on 16 vCPUs (AMD EPYC).", "r²SCAN relaxation and single point of the cleaved cell, in our DFT code, in which at least one calculation stopped for want of memory (141 atoms): 2,646 s on 32 vCPUs (AMD EPYC).", "r²SCAN relaxation and single point of the cleaved cell, in our DFT code (141 atoms): 247 s on one H100.", "r²SCAN relaxation and single point of the cleaved cell, in our DFT code (141 atoms): 6,391 s on 32 vCPUs (AMD EPYC).", "PBEsol relaxation of the bulk, in our DFT code (1 atoms): 16 s on 16 vCPUs (AMD EPYC).", "PBEsol single points of the bicrystal and the perfect crystal, in our DFT code (141 atoms): 138 s on one H100.", "PBEsol single point of the cleaved cell, in our DFT code (141 atoms): 101 s on one H100.", "RPBE relaxation of the bulk, in our DFT code (1 atoms): 12 s on 16 vCPUs (AMD EPYC).", "RPBE single points of the bicrystal and the perfect crystal, in our DFT code (141 atoms): 148 s on one H100.", "RPBE single point of the cleaved cell, in our DFT code (141 atoms): 97 s on one H100.", "search for the perfect crystal's weakest flat cut, on the learned potential PET-MAD (57 atoms): 33 s on 8 vCPUs (AMD EPYC).", "r²SCAN relaxation and single point of the cleaved cell, in our DFT code (57 atoms): 7,092 s on 16 vCPUs (Intel Xeon).", "r²SCAN relaxation and single point of the cleaved cell, in our DFT code (19 atoms): 431 s on 8 vCPUs (AMD EPYC)."]}